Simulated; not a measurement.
{"formula": "Li5CrO4", "space_group": "P2/m", "property": "relaxed structure and formation energy", "method": {"name": "r²SCAN+U (U = 1 eV on Cr)", "program": "dft", "known_error": "On oxides and halides with a U in our tests, it missed measured formation enthalpies by 0.03 eV per atom and volumes by 1% on average. Its competing phases and elements may have used any of our builds. Put on one zero, their energies agreed within 0.13 meV per atom in nine of ten, but about one magnetic run in fifty ended in another state."}, "notes": ["A learned potential took the relaxation's first steps, and DFT finished it. No distortion of lower symmetry was looked for, except any that an order of spins or orbitals brings, so the crystal may be unstable against one.", "The hull is built from a list of measured and predicted phases of these elements, in the same method. Most of those were relaxed by a learned potential and then loosely by DFT, which in a few left the potential's cell as it was.", "The energies of the metals with a U, and of O₂, F₂ and Cl₂, each have a shift that is fitted to measured formation enthalpies.", "A label such as Li1 counts that element's sites, in the structure's order.", "The formation energy is relative to bcc Li, Cr's fitted energy and O₂'s fitted energy.", "Our list of phases has no other structure of this formula, so none was compared.", "Its gap is called direct or indirect in the zone of the magnetic cell, which is twice as large as the crystal's primitive cell and folds its bands.", "In our tests on oxides, the gap in r²SCAN with a U missed measured ones by 0.5 eV on average, and was about as often too wide as too narrow.", "r²SCAN+U can choose the wrong magnetic order, or give one to a crystal that really has none."], "values": {"formation_energy_eV_per_atom": -2.136, "energy_above_hull_meV_per_atom": 46, "band_gap_eV": 3.34, "gap_is_direct": false, "least_direct_gap_eV": 3.4, "density_g_per_cm3": 3.09, "volume_Å3_per_atom": 8.09, "magnetic_order": "antiferromagnetic", "kind_of_order_is_decided_in_this_method": true, "net_moment_μB_per_formula_unit": 0.0, "dimensions_of_bonding": 3, "is_polar": false, "nearest_neighbours_Å": {"Li–O": 1.82, "Cr–O": 2.03}, "neighbours": {"Li1": "6 O (2 at 2.11 and 4 at 2.21 Å) [LiO₆ octahedron, angles 84 to 96°]", "Li2": "4 O (2 at 1.82, 1 at 1.89 and 1 at 2.03 Å) [LiO₄ tetrahedron, uneven bonds, angles 103 to 114°]", "Li3": "4 O (1 at 1.84, 2 at 1.95 and 1 at 2.08 Å) [LiO₄ tetrahedron, uneven bonds, angles 104 to 116°]", "Cr": "6 O (2 at 2.03 and 4 at 2.07 Å) [CrO₆ octahedron, angles 84 to 96°]", "O1": "5 Li at 1.89 to 2.11 Å and 2 Cr at 2.07 Å", "O2": "6 Li (3 at 1.82 to 1.84 and 3 at 2.08 to 2.21 Å) and 1 Cr at 2.03 Å"}, "shortest_distances_of_other_pairs_Å": {"Li–Li": 2.25, "Li–Cr": 2.54, "Cr–Cr": 3.06}, "lowest_mixture_of_other_formulas": [{"formula": "Li2O", "space_group": "Fm-3m", "share_of_atoms": 0.6, "formation_energy_eV_per_atom": -2.031, "structure_is_from": "the Materials Project"}, {"formula": "LiCrO2", "space_group": "R-3m", "share_of_atoms": 0.4, "formation_energy_eV_per_atom": -2.41, "structure_is_from": "the Materials Project"}], "energy_above_that_mixture_meV_per_atom": 46}, "structure": {"cell": {"a": 5.012, "b": 3.061, "c": 5.273, "beta": 91.38}, "sites": [["Li", "1a", 0, 0, 0], ["Li", "2m", 0.3758, 0, 0.6751], ["Li", "2n", 0.341, 0.5, 0.1511], ["Cr", "1f", 0, 0.5, 0.5], ["O", "2m", 0.2203, 0, 0.3453], ["O", "2n", 0.2442, 0.5, 0.8123]], "relaxed_in": "r²SCAN+U (U = 1 eV on Cr)", "before_relaxation": {"source": "a calculated one from the Open Quantum Materials Database", "space_group": "P2/m", "cell": {"a": 4.991, "b": 3.098, "c": 5.323, "beta": 91.02}, "sites": [["Li", "1a", 0, 0, 0], ["Li", "2m", 0.3768, 0, 0.6761], ["Li", "2n", 0.342, 0.5, 0.1521], ["Cr", "1f", 0, 0.5, 0.5], ["O", "2m", 0.2214, 0, 0.3454], ["O", "2n", 0.2445, 0.5, 0.8137]]}}, "notes_on_the_results": {"notes": ["Through its 6 O, Li1 shares edges with 8 Li and 4 Cr, and corners with 12 Li (Li–O–Li 117 to 173°). Through its 4 O, Li2 shares edges with 4 Li and 2 Cr, and corners with 10 Li (Li–O–Li 107 to 173°) and 2 Cr. Through its 4 O, Li3 shares edges with 5 Li and 1 Cr, and corners with 8 Li (Li–O–Li 104 to 121°) and 4 Cr. Through its 6 O, Cr shares edges with 10 Li and 2 Cr, and corners with 12 Li.", "The relaxed crystal is itself among the listed phases, one from OQMD.", "Occupations of the d shells' natural orbitals, out of 1 for each spin, with U = 1 eV on Cr: Cr, majority 0.99 × 3, 0.32, 0.29 and minority 0.25, 0.22, 0.11 × 2, 0.08."]}, "run_times": {"relaxation_and_ground_state": ["The learned potential PET-OMat, first guess at the structure, which DFT may not use (10 atoms): 7 s on 4 vCPUs (Intel Xeon).", "r²SCAN+U single point, 17 runs: from 4 s (10 atoms, 120 k-points, spin-polarised, light settings) to 15 s (20 atoms, 60 k-points, spin-polarised, light settings) on 4 vCPUs, summing to 2.5 min.", "r²SCAN+U single point, 6 runs (spin-polarised): from 5 s (40 atoms, 30 k-points, light settings) to 6 s (20 atoms, 240 k-points) on 16 vCPUs (AMD EPYC), summing to 31 s.", "r²SCAN+U relaxation, 2 runs (spin-polarised, 6 steps): 5 s (10 atoms, 120 k-points) and 10 s (20 atoms, 50 k-points) on 16 vCPUs (AMD EPYC).", "r²SCAN+U single point with band energies, 2 runs (20 atoms, 240 k-points, spin-polarised): 8 s (bands at 45 k-points) and 12 s (bands at 117 k-points) on 16 vCPUs (AMD EPYC).", "Together these used 28 vCPU-minutes."]}}